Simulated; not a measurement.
{"formula": "Ba3Nb5O15", "space_group": "P4/mbm", "property": "surface energy and work function", "of": {"face": "(1 0 0)", "termination": "O (out of NbO2), with NbO at 0.88 Å beneath it as cut"}, "method": {"name": "r²SCAN on a slab", "program": "dft", "known_error": "In our r²SCAN tests, work functions were 0.2 eV too low on average and up to 0.7 (37 faces of 16 crystals), and five elements' mean surface energies within 21% of measurement; compounds' are untested."}, "notes": ["The surface stress is rough: in our test on one face of a metal, it went from 0.8 to 1.9 N/m with the mesh and the thickness.", "The cut isn't flat, but goes round some atoms.", "The cut breaks 7.9 Nb–O (1.96 to 1.99 Å) and 4.0 Ba–O (3.24 Å) bonds per nm², besides 7.9 Ba–O (3.38 Å) contacts, for the two new faces together.", "The slab is bare and stoichiometric. A learned potential (PET-OMat) chose its cut and starting positions, from which r²SCAN relaxed it, with its middle held. A reconstruction may have been missed, and no other thickness was tried."], "caution": "The crystal's structure or ground state is in some doubt; see the notes after the results.", "values": {"surface_energy_J_per_m2": 1.13, "work_function_eV": 3.29, "tensile_surface_stress_averaged_over_directions_N_per_m": 0.0, "outer_atoms_move_out_from_slab_middle_A": {"O": -0.13}}, "structure": {"cell": {"a": 12.644, "c": 3.987}, "sites": [["Ba", "2a", 0, 0, 0], ["Ba", "4g", 0.169, 0.669, 0], ["Nb", "2c", 0, 0.5, 0.5], ["Nb", "8j", 0.0772, 0.2132, 0.5], ["O", "2d", 0, 0.5, 0], ["O", "4h", 0.2805, 0.7805, 0.5], ["O", "8i", 0.0779, 0.2087, 0], ["O", "8j", 0.0071, 0.6565, 0.5], ["O", "8j", 0.0687, 0.8601, 0.5]], "relaxed_in": "r²SCAN", "starting_structure": "a calculated one from the Materials Project", "slab": {"atoms": 46, "thickness_A": 12.6, "surface_cell": {"a": 3.99, "b": 12.64, "gamma": 90.0}}}, "ground_state": {"method": "r²SCAN", "program": "dft", "energy_above_hull_meV_per_atom": 1, "magnetic_order": "none"}, "notes_on_the_results": {"notes": ["The remaining notes are on the crystal's structure and ground state.", "The ground state's Fermi level lies about 0.5 eV above a gap of about 2.3 eV, with 2 electrons between them for every 46 atoms. A functional without exact exchange, or a high symmetry, can spread out a carrier that the real crystal traps."]}, "run_times": {"this_property": ["The learned potential PET-OMat, first guess at the structure, which DFT may not use (46 atoms): 9 s on 4 vCPUs (AMD EPYC).", "The learned potential PET-OMat, screening and relaxations of candidate slabs, 5 runs: from 5 s (at most 112 atoms) to 14 min (at most 200 atoms, 5 faces) on 16 vCPUs, summing to 25 min.", "r²SCAN relaxation in a fixed cell, 3 runs (cell with vacuum): from 5.8 min (46 atoms, 30 k-points, 8 steps) to 3.0 h (138 atoms, 9 k-points, 21 steps) on 16 vCPUs (AMD EPYC), summing to 4.0 h.", "r²SCAN single point, 6 runs: from 88 s (46 atoms, 448 k-points) to 53 min (138 atoms, 25 k-points, cell with vacuum) on 16 vCPUs, summing to 77 min.", "Together these used 91 vCPU-hours.", "These runs were for 3 cuts of its faces together."]}}